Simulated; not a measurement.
{"material": "amorphous SiO₂/largely crystalline HfO₂ with an oxide layer of 75% Lu and 25% Al", "family": "dipole layers between amorphous silica and largely crystalline hafnia", "design": {"dopant": "Al", "codopant": "Lu", "share": 75}, "added_cations_1e14_per_cm2": {"Al": 1.81, "Lu": 5.44}, "method": "Learned potentials made this structure. NEP89 quenched the two films, and PET-MAD relaxed them, and then, with every mass set to 25 u, melted the middle of the stack at 5000 K, held it at 3200 K for 4.5 ps, cooled it to 1400 K in 9 ps and then to 100 K, and relaxed it. r²SCAN at 500 eV (PAW, Γ point, dipole correction) then relaxed it for up to 12 steps, towards 0.12 eV/Å. Atoms tagged 0 stayed where the potentials put them, and those tagged 2 moved as one body. The undoped stacks' and crystalline oxides' values were calculated beforehand in the DFT code, with the same PAW files. A threshold shift is the vacuum step of a blank, which is the same stack with a layer of HfO₂, less this stack's.", "check_against_measurements": "This method missed its check: for six elements, differences between mean shifts were 0.32 V off, where 0.25 was allowed and predicting no change gives 0.44. That supports a large change's direction, and not its size. The other quantities are unchecked. Measured with Al alone, in other stacks: +40 mV for each 10¹⁴/cm² (Suarez-Segovia et al., IEEE Electron Device Letters), and +0.12 V for 0.56 nm of its oxide (Zheng et al., IEEE Transactions on Electron Devices, 2022). No measured shift was compared for Lu.", "limits": "There is no silicon channel, gate metal or fixed charge, and the layer was put at the interface by hand. The potentials have no explicit long-range electrostatics. PET-MAD's energies favour large dipoles more than r²SCAN's do, so it probably exaggerates differences between layers. The slab's free faces can set its gap. The melt's height is fixed by an assumed volume for each oxide, which the added thickness mostly repeats.", "note": "This is one small glass. Its step scatters from glass to glass by 0.6 to 1.2 V, depending on the layer, so only the mean of many is a prediction. A state's shares are as the DFT code divides it among the atoms, and another division would give other shares.", "zero_of_the_shifts": "The blank only adds HfO₂ to HfO₂, which should shift nothing, yet its vacuum step lies 0.26 ± 0.05 V from that of the stack with no layer, for an unknown cause. So the zero of these shifts is unsure by about that much, and those from the blank were mostly more negative than the measured ones. This layer's mean shift is negative from the blank and positive from the stack with no layer, so the calculation doesn't show which way it moves a threshold.", "threshold_shift_of_all_cells_V": {"mean": -0.116, "standard_error": 0.075, "cells": 128, "mean_from_the_stack_with_no_layer": 0.149}, "r2SCAN": {"vacuum_step_hafnia_less_silica_eV": -1.793, "slab_gap_eV": 3.947, "highest_filled_state_shares": {"O": 0.95, "Si": 0.0, "Hf": 0.05, "Lu": 0.0, "Al": 0.0}, "lowest_empty_state_shares": {"O": 0.44, "Si": 0.01, "Hf": 0.53, "Lu": 0.01, "Al": 0.0}, "threshold_shift_V": 0.498, "largest_force_left_eV_per_angstrom": 0.043, "dopants": {"Al": {"effective_coordination_number": 3.89, "oxygen_bond_angstrom": 1.768, "share_of_its_oxygens_on_Si": 0.62, "share_of_its_oxygens_on_Hf": 0.12}, "Lu": {"effective_coordination_number": 5.31, "oxygen_bond_angstrom": 2.217, "share_of_its_oxygens_on_Si": 0.34, "share_of_its_oxygens_on_Hf": 0.76}}, "Si_O_Si_bridges": 39, "oxygens_on_one_Si": 18, "O_O_bonds": 0}, "structure_from_the_learned_potentials": {"cell_angstrom": [10.5, 10.5, 29.0], "elements": "O O Si O O O O Si O O O Si O O O Si O Si Si O O O O O O O Si O Si Si O O O Si O O Si O Si O Si O O O O Si O O Si O Si O O O O Si O O Si O O Si Si O O Si Si O Si Si O O O O Hf O O O O O O O O O Hf Hf O Hf Hf O O Hf O Hf O O O Hf O Hf Hf O O O O O O Hf Hf O O O Hf Hf O O Hf O Hf O O Hf O O O Hf O O O O Hf Hf O Hf O O O Hf O O O O Hf Hf O O Lu O O Al O O Lu O O Lu O Al O Lu Lu O Lu O", "tags": "10001001100001100100101100100110101011111001100111110011100001001111001122121112221222121112211211212121222122111212121122221221111222112111212111111111111111111111", "positions_angstrom": [[6.466, 9.64, 9.676], [10.329, 9.98, 5.496], [3.38, 1.358, 6.2], [6.757, 5.049, 8.393], [0.883, 9.285, 9.925], [6.169, 8.656, 5.696], [4.841, 9.188, 7.878], [4.243, 6.224, 16.76], [10.138, 6.504, 15.831], [3.032, 5.545, 5.271], [8.821, 7.913, 5.572], [7.364, 7.682, 6.24], [7.902, 3.769, 6.424], [6.895, 6.258, 12.736], [9.622, 9.166, 15.787], [0.332, 0.782, 6.315], [10.494, 8.426, 7.605], [3.934, 2.162, 9.252], [10.331, 9.633, 8.694], [9.469, 2.91, 8.42], [7.309, 3.139, 9.998], [4.723, 3.605, 9.02], [5.629, 4.846, 11.011], [4.619, 0.806, 9.836], [10.488, 4.592, 6.716], [1.016, 7.548, 5.306], [8.94, 3.005, 9.965], [3.54, 8.05, 5.934], [9.413, 3.357, 6.86], [6.266, 4.528, 15.23], [2.771, 2.559, 10.317], [0.295, 0.471, 7.918], [1.22, 2.007, 12.428], [10.304, 8.426, 5.974], [4.312, 5.011, 17.892], [1.853, 0.997, 5.879], [0.924, 8.274, 11.213], [8.169, 8.416, 13.274], [8.223, 9.767, 16.319], [9.571, 4.341, 10.772], [2.3, 3.042, 11.776], [9.912, 2.078, 5.992], [6.963, 6.157, 5.936], [7.96, 0.688, 15.637], [1.013, 4.74, 9.211], [3.625, 4.202, 6.037], [1.872, 6.428, 7.437], [0.033, 9.1, 12.336], [7.6, 8.58, 9.314], [3.995, 8.706, 10.233], [6.129, 4.175, 9.624], [1.63, 4.574, 11.674], [3.558, 1.579, 7.806], [3.666, 2.724, 5.348], [5.474, 5.885, 15.776], [4.89, 9.738, 9.413], [2.3, 7.879, 12.037], [4.324, 0.111, 5.732], [2.386, 6.914, 5.953], [5.187, 4.408, 6.405], [7.48, 7.823, 7.839], [7.094, 7.805, 12.228], [4.714, 9.126, 6.277], [2.556, 3.998, 7.261], [4.174, 6.252, 12.664], [0.467, 5.187, 10.648], [5.566, 5.365, 12.542], [3.328, 2.973, 13.038], [6.7, 4.818, 6.782], [1.29, 4.928, 7.673], [0.358, 6.805, 10.696], [8.868, 9.578, 9.285], [6.392, 5.713, 23.664], [1.141, 8.467, 21.904], [2.741, 3.512, 18.232], [1.133, 5.74, 21.713], [5.034, 10.398, 17.715], [1.592, 2.106, 19.04], [0.35, 0.724, 17.39], [4.645, 8.469, 21.892], [4.644, 0.494, 21.707], [6.392, 0.463, 23.66], [6.429, 4.64, 19.986], [2.889, 5.715, 23.658], [9.894, 9.587, 22.201], [8.14, 1.75, 23.297], [3.165, 4.386, 20.059], [8.14, 6.999, 23.294], [1.118, 0.049, 19.126], [2.982, 10.118, 19.925], [0.032, 6.245, 13.269], [4.641, 1.752, 23.291], [4.64, 3.218, 21.902], [4.706, 0.669, 19.603], [9.058, 2.478, 13.626], [9.891, 8.152, 23.729], [2.807, 6.411, 16.074], [8.042, 0.546, 19.629], [6.389, 8.154, 23.716], [4.08, 6.078, 19.662], [4.641, 7.004, 23.286], [8.005, 4.681, 17.92], [6.389, 2.904, 23.725], [1.386, 8.357, 14.703], [1.137, 3.215, 21.901], [9.888, 5.71, 23.664], [8.147, 8.464, 21.904], [1.228, 9.968, 15.938], [9.886, 4.334, 22.194], [9.888, 2.902, 23.722], [7.132, 7.139, 18.774], [2.9, 0.534, 15.381], [8.384, 5.72, 19.649], [2.888, 4.335, 22.194], [6.3, 9.732, 19.954], [2.895, 8.154, 23.715], [9.991, 7.954, 14.044], [9.895, 0.462, 23.673], [2.011, 2.381, 14.502], [2.42, 6.836, 19.159], [2.889, 2.903, 23.721], [2.894, 9.586, 22.19], [8.147, 0.488, 21.716], [4.642, 5.739, 21.709], [0.343, 0.928, 14.69], [1.14, 1.75, 23.293], [2.896, 0.462, 23.658], [8.288, 2.132, 18.473], [1.21, 4.71, 17.796], [9.788, 3.165, 16.105], [6.568, 3.294, 18.495], [6.391, 4.335, 22.196], [8.138, 3.211, 21.901], [1.138, 7.001, 23.293], [4.538, 2.334, 18.372], [1.348, 4.234, 14.471], [8.139, 5.738, 21.712], [1.052, 6.781, 17.625], [7.779, 5.076, 15.187], [9.862, 10.139, 20.012], [1.137, 0.492, 21.712], [6.393, 1.804, 19.948], [6.398, 9.587, 22.19], [6.2, 8.714, 18.075], [7.662, 7.652, 10.662], [4.643, 7.447, 17.782], [9.709, 4.492, 14.355], [9.713, 4.304, 20.049], [9.361, 1.658, 10.68], [4.071, 7.919, 11.77], [5.641, 8.487, 12.316], [7.13, 8.51, 16.222], [9.977, 0.902, 12.424], [3.022, 2.929, 16.255], [8.011, 9.903, 17.95], [8.25, 6.523, 16.733], [9.74, 6.752, 18.481], [9.303, 1.764, 15.215], [5.669, 4.249, 13.743], [4.599, 1.506, 16.314], [2.136, 6.18, 13.845], [1.385, 8.906, 17.709], [10.154, 3.168, 18.172], [6.055, 3.259, 16.271]]}, "structure_after_r2SCAN": {"cell_angstrom": [10.5, 10.5, 29.0], "elements": "O O Si O O O O Si O O O Si O O O Si O Si Si O O O O O O O Si O Si Si O O O Si O O Si O Si O Si O O O O Si O O Si O Si O O O O Si O O Si O O Si Si O O Si Si O Si Si O O O O Hf O O O O O O O O O Hf Hf O Hf Hf O O Hf O Hf O O O Hf O Hf Hf O O O O O O Hf Hf O O O Hf Hf O O Hf O Hf O O Hf O O O Hf O O O O Hf Hf O Hf O O O Hf O O O O Hf Hf O O Lu O O Al O O Lu O O Lu O Al O Lu Lu O Lu O", "tags": "10001001100001100100101100100110101011111001100111110011100001001111001122121112221222121112211211212121222122111212121122221221111222112111212111111111111111111111", "positions_angstrom": [[6.466, 9.644, 9.674], [10.329, 9.98, 5.496], [3.38, 1.358, 6.2], [6.757, 5.049, 8.393], [0.907, 9.292, 9.899], [6.169, 8.656, 5.696], [4.841, 9.188, 7.878], [4.056, 6.071, 16.556], [9.908, 6.38, 15.628], [3.032, 5.545, 5.271], [8.821, 7.913, 5.572], [7.364, 7.682, 6.24], [7.902, 3.769, 6.424], [6.797, 6.274, 12.764], [9.402, 9.039, 15.653], [0.332, 0.782, 6.315], [10.494, 8.426, 7.605], [3.94, 2.161, 9.243], [10.331, 9.633, 8.694], [9.469, 2.91, 8.42], [7.276, 3.129, 10.003], [4.723, 3.605, 9.02], [5.631, 4.951, 10.921], [4.64, 0.819, 9.837], [10.488, 4.592, 6.716], [1.016, 7.548, 5.306], [8.9, 2.966, 9.939], [3.54, 8.05, 5.934], [9.413, 3.357, 6.86], [6.091, 4.373, 15.055], [2.749, 2.538, 10.285], [0.295, 0.471, 7.918], [1.053, 1.957, 12.282], [10.304, 8.426, 5.974], [4.115, 4.867, 17.692], [1.853, 0.997, 5.879], [0.876, 8.221, 11.128], [8.056, 8.478, 13.201], [7.973, 9.638, 16.084], [9.55, 4.27, 10.787], [2.202, 2.97, 11.725], [9.912, 2.078, 5.992], [6.963, 6.157, 5.936], [7.712, 0.548, 15.381], [0.987, 4.696, 9.198], [3.625, 4.202, 6.037], [1.872, 6.428, 7.437], [-0.063, 8.984, 12.236], [7.579, 8.558, 9.314], [3.958, 8.726, 10.209], [6.124, 4.18, 9.6], [1.603, 4.549, 11.642], [3.558, 1.579, 7.806], [3.666, 2.724, 5.348], [5.324, 5.739, 15.609], [4.886, 9.747, 9.407], [2.227, 7.815, 11.964], [4.324, 0.111, 5.732], [2.386, 6.914, 5.953], [5.187, 4.408, 6.405], [7.48, 7.823, 7.839], [6.981, 7.81, 12.2], [4.714, 9.126, 6.277], [2.556, 3.998, 7.261], [4.085, 6.217, 12.576], [0.419, 5.154, 10.62], [5.49, 5.371, 12.46], [3.158, 2.861, 13.038], [6.7, 4.818, 6.782], [1.29, 4.928, 7.673], [0.309, 6.773, 10.575], [8.887, 9.51, 9.334], [6.106, 5.634, 23.442], [0.856, 8.388, 21.682], [2.484, 3.414, 18.038], [0.848, 5.66, 21.49], [4.761, 10.276, 17.491], [1.337, 2.006, 18.828], [0.06, 0.63, 17.234], [4.36, 8.39, 21.67], [4.359, 0.415, 21.485], [6.107, 0.384, 23.438], [6.141, 4.55, 19.781], [2.604, 5.636, 23.436], [9.609, 9.508, 21.979], [7.855, 1.671, 23.074], [2.904, 4.295, 19.846], [7.855, 6.92, 23.072], [0.84, -0.057, 18.96], [2.712, 10.011, 19.732], [-0.133, 6.141, 13.064], [4.356, 1.673, 23.068], [4.355, 3.139, 21.679], [4.431, 0.552, 19.376], [8.845, 2.356, 13.399], [9.606, 8.073, 23.506], [2.632, 6.231, 15.849], [7.766, 0.435, 19.401], [6.104, 8.075, 23.494], [3.853, 5.965, 19.443], [4.356, 6.925, 23.063], [7.734, 4.575, 17.722], [6.104, 2.825, 23.503], [1.199, 8.234, 14.618], [0.852, 3.136, 21.679], [9.603, 5.631, 23.442], [7.862, 8.385, 21.681], [0.968, 9.865, 15.807], [9.602, 4.255, 21.972], [9.603, 2.823, 23.499], [6.892, 7.052, 18.552], [2.624, 0.431, 15.254], [8.127, 5.625, 19.43], [2.603, 4.256, 21.972], [6.028, 9.622, 19.726], [2.61, 8.074, 23.493], [9.851, 7.826, 13.911], [9.61, 0.382, 23.451], [1.736, 2.278, 14.397], [2.2, 6.71, 18.905], [2.604, 2.824, 23.499], [2.609, 9.507, 21.968], [7.862, 0.409, 21.494], [4.357, 5.66, 21.486], [0.088, 0.793, 14.515], [0.854, 1.671, 23.071], [2.611, 0.383, 23.436], [8.022, 2.032, 18.274], [0.946, 4.602, 17.596], [9.588, 3.026, 15.868], [6.291, 3.189, 18.304], [6.106, 4.256, 21.973], [7.853, 3.132, 21.679], [0.853, 6.922, 23.07], [4.269, 2.212, 18.165], [1.111, 4.136, 14.323], [7.854, 5.659, 21.49], [0.798, 6.66, 17.402], [7.609, 4.887, 15.02], [9.57, 10.025, 19.808], [0.852, 0.413, 21.49], [6.116, 1.691, 19.731], [6.113, 9.508, 21.968], [5.948, 8.606, 17.838], [7.563, 7.609, 10.65], [4.412, 7.319, 17.551], [9.493, 4.362, 14.082], [9.433, 4.193, 19.835], [9.281, 1.563, 10.55], [3.988, 7.892, 11.715], [5.526, 8.481, 12.308], [6.886, 8.38, 15.993], [9.836, 0.74, 12.272], [2.794, 2.837, 16.078], [7.728, 9.82, 17.706], [8.01, 6.399, 16.519], [9.503, 6.637, 18.271], [9.038, 1.644, 14.989], [5.54, 4.148, 13.546], [4.356, 1.382, 16.095], [1.991, 6.025, 13.667], [1.12, 8.809, 17.569], [9.898, 3.037, 17.948], [5.835, 3.113, 16.074]]}, "run_times": ["melt and quench of 2 cells with the learned potential PET-MAD, 64 runs (164 atoms): 2,341 to 5,345 s each on 4 vCPUs (AMD EPYC, Intel Xeon).", "r²SCAN relaxation, 128 runs (164 atoms): 129 to 1,800 s each on 16 vCPUs (AMD EPYC, Intel Xeon).", "HSE06 single point, 4 runs (164 atoms): 453 to 1,175 s each on 16 vCPUs (AMD EPYC, Intel Xeon)."]}